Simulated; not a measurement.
{"formula": "ZnSnP2", "space_group": "I-42d", "property": "relaxed structure and ground state", "method": {"name": "r²SCAN0", "program": "dft", "in_general": "The crystal is relaxed with density functional theory in a plane-wave PAW code, using r²SCAN0, a hybrid of r²SCAN with a quarter of exact exchange, with spin. DFT starts from a learned potential's guess (PET-MAD or PET-OMat) where that lies near the starting structure, and from the starting structure too where the guess goes far. A few collinear magnetic orders are tried wherever a moment survives, and the relaxation keeps the starting symmetry unless such an order lowers it. All this is at 0 K, for perfectly ordered crystals, without zero-point energy, spin–orbit coupling, a Hubbard U or long-range dispersion forces. Here r²SCAN relaxes each crystal first and searches its magnetic orders. r²SCAN0 then relaxes it again on a coarser k-mesh, and its energy is corrected to the usual mesh by the change that r²SCAN shows between the two. In HSE06, where we tested it, that leaves an error of about 2 meV per atom in an insulator, and up to 20 in a metal. Where both functionals give a crystal no moments and a gap of over 0.15 eV, and r²SCAN shows that the coarser mesh displaces its structure, that is corrected in the same way."}, "structure": {"cell": {"a": 5.639, "c": 11.28}, "sites": [["Zn", "4a", 0, 0, 0], ["Sn", "4b", 0, 0, 0.5], ["P", "8d", 0.2322, 0.25, 0.125]], "relaxed_in": "r²SCAN0", "starting_structure": "a calculated one from the Materials Project", "before_relaxation": {"space_group": "I-42d", "cell": {"a": 5.648, "c": 11.324}, "sites": [["Zn", "4a", 0, 0, 0], ["Sn", "4b", 0, 0, 0.5], ["P", "8d", 0.2286, 0.25, 0.125]]}}, "values": {"volume_Å3_per_atom": 22.42, "density_g_per_cm3": 4.56, "formation_energy_eV_per_atom": -0.303, "band_gap_eV": 2.65, "least_direct_gap_eV": 2.65, "magnetic_order": "none"}, "notes_on_the_results": {"notes": ["Relaxed ZnSnP₂: space group I-42d, 8 atoms in the primitive cell, 22.42 Å³ per atom, 4.56 g/cm³", "Neighbours: Zn has 4 P at 2.39 Å [ZnP₄ tetrahedron]. Sn has 4 P at 2.50 Å [SnP₄ tetrahedron]. P has 2 Zn at 2.39 Å and 2 Sn at 2.50 Å. The shortest Zn–Sn distance is 3.99 Å, Zn–Zn 3.99 Å and Sn–Sn 3.99 Å.", "Formation energy: −0.303 eV per atom, from hcp Zn (space group P6_3/mmc), grey Sn (space group Fd-3m) and black P (space group Cmce; measured enthalpies start from red P or else from white P, which lies higher).", "Magnetism: no moments.", "r²SCAN had relaxed the crystal to 22.60 Å³ per atom.", "Band gap (r²SCAN0): 2.65 eV, direct, at Γ. On this structure r²SCAN's gap is 1.35 eV, and direct."]}, "run_times": {"this_calculation": ["r²SCAN single point, 4 runs (8 atoms): from 7 s (32 k-points) to 30 s (75 k-points, spin-polarised) on 4 vCPUs, summing to 57 s.", "r²SCAN relaxation (8 atoms, 75 k-points, 4 steps): 18 s on 4 vCPUs (Intel Xeon).", "r²SCAN0 relaxation (8 atoms, 32 k-points, 4 steps): 91 s on 16 vCPUs (AMD EPYC).", "r²SCAN single point with band energies, 2 runs (8 atoms, 75 k-points): 8 s (bands at 16 k-points) and 10 s (bands at 38 k-points) on 4 vCPUs (AMD EPYC).", "r²SCAN0 single point with band energies (8 atoms, 75 k-points, bands at 3 k-points): 29 s on 16 vCPUs (AMD EPYC).", "Together these used 38 vCPU-minutes."]}}